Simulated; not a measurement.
{"material": "amorphous SiO₂/largely crystalline HfO₂ with an oxide layer of 50% Be and 50% Ge", "family": "dipole layers between amorphous silica and largely crystalline hafnia", "design": {"dopant": "Be", "codopant": "Ge", "share": 50}, "added_cations_1e14_per_cm2": {"Be": 3.63, "Ge": 3.63}, "method": "Learned potentials made this structure. NEP89 quenched the two films, and PET-MAD relaxed them, and then, with every mass set to 25 u, melted the middle of the stack at 5000 K, held it at 3200 K for 4.5 ps, cooled it to 1400 K in 9 ps and then to 100 K, and relaxed it. r²SCAN at 500 eV (PAW, Γ point, dipole correction) then relaxed it for up to 12 steps, towards 0.12 eV/Å. Atoms tagged 0 stayed where the potentials put them, and those tagged 2 moved as one body. The undoped stacks' and crystalline oxides' values were calculated beforehand in the DFT code, with the same PAW files. A threshold shift is the vacuum step of a blank, which is the same stack with a layer of HfO₂, less this stack's.", "check_against_measurements": "This method missed its check: for six elements, differences between mean shifts were 0.32 V off, where 0.25 was allowed and predicting no change gives 0.44. That supports a large change's direction, and not its size. The other quantities are unchecked. No measured shift was compared for Be. No measured shift was compared for Ge.", "limits": "There is no silicon channel, gate metal or fixed charge, and the layer was put at the interface by hand. The potentials have no explicit long-range electrostatics. PET-MAD's energies favour large dipoles more than r²SCAN's do, so it probably exaggerates differences between layers. The slab's free faces can set its gap. The melt's height is fixed by an assumed volume for each oxide, which the added thickness mostly repeats.", "note": "This is one small glass. Its step scatters from glass to glass by 0.6 to 1.2 V, depending on the layer, so only the mean of many is a prediction. A state's shares are as the DFT code divides it among the atoms, and another division would give other shares.", "zero_of_the_shifts": "The blank only adds HfO₂ to HfO₂, which should shift nothing, yet its vacuum step lies 0.26 ± 0.05 V from that of the stack with no layer, for an unknown cause. So the zero of these shifts is unsure by about that much, and those from the blank were mostly more negative than the measured ones.", "threshold_shift_of_all_cells_V": {"mean": 0.158, "standard_error": 0.072, "cells": 126, "mean_from_the_stack_with_no_layer": 0.423}, "r2SCAN": {"vacuum_step_hafnia_less_silica_eV": -1.85, "slab_gap_eV": 3.741, "highest_filled_state_shares": {"Si": 0.03, "O": 0.95, "Hf": 0.0, "Ge": 0.0, "Be": 0.02}, "lowest_empty_state_shares": {"Si": 0.01, "O": 0.56, "Hf": 0.1, "Ge": 0.3, "Be": 0.03}, "threshold_shift_V": 0.446, "largest_force_left_eV_per_angstrom": 0.069, "dopants": {"Be": {"effective_coordination_number": 2.82, "oxygen_bond_angstrom": 1.542, "share_of_its_oxygens_on_Si": 0.5, "share_of_its_oxygens_on_Hf": 0.2}, "Ge": {"effective_coordination_number": 3.86, "oxygen_bond_angstrom": 1.749, "share_of_its_oxygens_on_Si": 0.14, "share_of_its_oxygens_on_Hf": 0.64}}, "Si_O_Si_bridges": 43, "oxygens_on_one_Si": 10, "O_O_bonds": 0}, "structure_from_the_learned_potentials": {"cell_angstrom": [10.5, 10.5, 28.0], "elements": "Si O Si O O Si Si O Si O O O O Si O Si O O O O Si O Si O O Si Si Si O O O O Si O O Si O O O Si O O O Si O Si O O O O O O O Si Si O O O O O O O Si Si Si O Si O O Si O O O Hf O O O Hf Hf O Hf O O O O O O O O O O Hf O O O Hf O O O Hf O O O O O Hf O O O Hf O Hf O Hf Hf O Hf O O O O O Hf Hf O Hf Hf O O O Hf O Hf Hf O O Hf O O O Hf O Hf Hf Ge Be Be O Be O Ge O O O O O Be Ge Ge O O O O O", "tags": "00001100011011111111101000011110101011010100110101001100111000000000110012211121221212212221111111212211222122122122121112221111221221122122211111111111111111111111", "positions_angstrom": [[4.75, 7.036, 8.502], [2.42, 5.132, 5.756], [0.911, 1.338, 6.021], [9.968, 1.146, 5.252], [8.189, 0.675, 11.868], [7.27, 5.567, 9.234], [4.015, 5.354, 6.134], [6.361, 6.863, 8.712], [9.177, 10.267, 5.685], [10.263, 7.941, 9.805], [5.536, 0.67, 11.747], [8.077, 5.046, 7.855], [10.04, 4.398, 12.387], [4.163, 0.63, 10.832], [6.09, 4.712, 10.067], [0.155, 8.133, 11.383], [2.556, 4.283, 10.379], [9.774, 7.158, 12.336], [4.523, 0.756, 9.261], [1.783, 7.808, 11.523], [1.462, 4.668, 9.241], [4.184, 5.686, 7.743], [2.927, 8.39, 10.479], [8.884, 2.545, 7.967], [4.571, 6.675, 5.346], [6.017, 2.934, 6.109], [1.333, 4.062, 6.35], [6.907, 1.452, 11.285], [3.558, 9.686, 11.177], [6.49, 5.443, 12.757], [2.103, 8.861, 9.171], [9.097, 10.41, 7.325], [0.309, 2.981, 13.002], [2.568, 8.235, 5.365], [3.174, 1.816, 11.252], [8.727, 3.839, 6.994], [10.341, 9.662, 11.777], [6.978, 1.32, 9.661], [7.56, 3.459, 5.904], [7.451, 9.36, 15.456], [10.188, 4.301, 6.356], [6.883, 2.97, 11.819], [1.618, 2.688, 5.515], [0.97, 7.788, 8.718], [1.524, 6.272, 8.884], [9.72, 0.571, 11.332], [4.386, 8.223, 7.442], [0.052, 1.797, 11.95], [6.209, 0.022, 7.361], [9.77, 0.704, 9.735], [0.701, 8.116, 7.183], [10.209, 9.089, 5.164], [0.028, 4.248, 9.768], [3.006, 3.388, 11.643], [6.171, 10.5, 5.731], [0.667, 1.459, 7.621], [7.871, 7.775, 15.266], [1.883, 3.397, 12.848], [4.071, 7.359, 9.963], [5.818, 1.536, 5.269], [7.659, 10.104, 5.155], [1.819, 3.884, 7.871], [4.148, 8.184, 5.819], [5.887, 1.155, 8.47], [1.2, 8.951, 5.879], [4.926, 4.071, 5.716], [9.696, 1.158, 8.211], [5.078, 9.391, 5.229], [8.383, 5.677, 10.382], [5.989, 4.359, 11.67], [1.77, 10.483, 5.891], [5.759, 2.565, 7.68], [4.311, 9.571, 17.184], [4.378, 2.519, 22.421], [0.378, 9.523, 20.833], [6.737, 4.219, 19.179], [7.079, 9.316, 17.078], [5.72, 9.526, 18.682], [7.044, 7.769, 21.318], [1.562, 0.714, 19.199], [4.381, 6.018, 22.42], [3.235, 0.77, 22.843], [9.685, 3.153, 17.347], [5.677, 7.768, 22.79], [1.014, 9.233, 14.304], [0.38, 6.021, 20.832], [5.629, 9.522, 20.834], [8.604, 5.249, 14.527], [0.426, 4.269, 22.787], [8.154, 2.519, 21.029], [8.157, 6.02, 21.027], [2.711, 4.381, 17.443], [6.888, 7.689, 19.117], [0.576, 6.298, 14.56], [1.956, 2.47, 17.32], [5.564, 5.934, 18.634], [7.18, 2.26, 16.362], [6.846, 0.802, 19.154], [8.485, 4.27, 22.84], [0.225, 6.238, 18.774], [5.626, 2.52, 20.834], [3.237, 7.77, 22.842], [5.658, 4.283, 15.226], [1.601, 7.908, 19.2], [0.375, 2.518, 20.83], [9.63, 2.518, 22.417], [3.234, 4.27, 22.845], [4.345, 0.808, 19.118], [5.676, 4.268, 22.79], [9.633, 9.518, 22.421], [9.888, 0.669, 17.722], [9.63, 6.018, 22.418], [0.428, 0.77, 22.79], [8.211, 7.401, 17.463], [1.793, 4.27, 21.317], [2.907, 9.52, 21.03], [3.089, 0.736, 17.657], [5.629, 6.019, 20.833], [9.513, 8.009, 19.035], [10.229, 8.134, 16.749], [1.29, 4.288, 19.105], [8.487, 0.771, 22.845], [4.38, 9.52, 22.419], [7.043, 0.77, 21.319], [5.062, 1.595, 14.301], [0.247, 9.537, 18.57], [6.765, 5.841, 14.726], [4.425, 7.757, 19.007], [2.904, 2.52, 21.032], [2.908, 6.018, 21.03], [5.74, 2.478, 18.763], [5.677, 0.771, 22.792], [1.793, 0.769, 21.315], [2.978, 7.924, 17.683], [4.252, 4.243, 18.686], [8.155, 9.52, 21.036], [1.795, 7.769, 21.316], [2.589, 7.705, 15.442], [8.486, 7.767, 22.844], [0.428, 7.771, 22.788], [7.043, 4.269, 21.316], [9.16, 5.726, 17.84], [9.117, 1.788, 16.017], [0.372, 2.415, 18.641], [9.809, 5.816, 13.454], [5.048, 0.145, 13.994], [4.946, 8.561, 14.341], [6.145, 9.54, 14.479], [9.552, 4.815, 10.713], [3.861, 9.579, 13.981], [3.611, 6.167, 15.295], [4.11, 6.22, 17.024], [4.933, 7.013, 14.481], [2.871, 4.634, 15.37], [6.663, 6.162, 16.943], [10.192, 2.584, 14.445], [2.509, 9.094, 14.347], [0.646, 7.88, 15.299], [5.649, 2.582, 15.544], [8.54, 10.494, 15.214], [1.835, 9.626, 17.252], [1.686, 6.157, 17.4], [4.442, 3.984, 12.088], [4.603, 2.217, 16.971]]}, "structure_after_r2SCAN": {"cell_angstrom": [10.5, 10.5, 28.0], "elements": "Si O Si O O Si Si O Si O O O O Si O Si O O O O Si O Si O O Si Si Si O O O O Si O O Si O O O Si O O O Si O Si O O O O O O O Si Si O O O O O O O Si Si Si O Si O O Si O O O Hf O O O Hf Hf O Hf O O O O O O O O O O Hf O O O Hf O O O Hf O O O O O Hf O O O Hf O Hf O Hf Hf O Hf O O O O O Hf Hf O Hf Hf O O O Hf O Hf Hf O O Hf O O O Hf O Hf Hf Ge Be Be O Be O Ge O O O O O Be Ge Ge O O O O O", "tags": "00001100011011111111101000011110101011010100110101001100111000000000110012211121221212212221111111212211222122122122121112221111221221122122211111111111111111111111", "positions_angstrom": [[4.75, 7.036, 8.502], [2.42, 5.132, 5.756], [0.911, 1.338, 6.021], [9.968, 1.146, 5.252], [8.249, 0.725, 11.864], [7.317, 5.607, 9.211], [4.015, 5.354, 6.134], [6.361, 6.863, 8.712], [9.177, 10.267, 5.685], [10.27, 8.043, 9.78], [5.596, 0.739, 11.776], [8.077, 5.046, 7.855], [10.224, 4.622, 12.328], [4.194, 0.659, 10.85], [6.176, 4.711, 10.016], [0.193, 8.278, 11.336], [2.632, 4.318, 10.332], [9.768, 7.358, 12.291], [4.541, 0.768, 9.284], [1.797, 7.859, 11.49], [1.485, 4.67, 9.237], [4.184, 5.686, 7.743], [2.951, 8.419, 10.451], [8.884, 2.545, 7.967], [4.571, 6.675, 5.346], [6.017, 2.934, 6.109], [1.333, 4.062, 6.35], [6.991, 1.507, 11.252], [3.592, 9.711, 11.16], [6.676, 5.536, 12.633], [2.127, 8.862, 9.141], [9.097, 10.41, 7.325], [0.434, 3.183, 12.935], [2.568, 8.235, 5.365], [3.258, 1.874, 11.28], [8.727, 3.839, 6.994], [10.468, 9.812, 11.741], [6.995, 1.305, 9.647], [7.56, 3.459, 5.904], [7.783, 9.744, 15.126], [10.188, 4.301, 6.356], [7.001, 3.026, 11.756], [1.618, 2.688, 5.515], [0.97, 7.788, 8.718], [1.508, 6.278, 8.905], [9.788, 0.703, 11.341], [4.386, 8.223, 7.442], [0.059, 1.977, 11.944], [6.209, 0.022, 7.361], [9.794, 0.78, 9.746], [0.701, 8.116, 7.183], [10.209, 9.089, 5.164], [0.063, 4.241, 9.782], [3.126, 3.47, 11.606], [6.171, 10.5, 5.731], [0.667, 1.459, 7.621], [8.27, 8.176, 14.968], [2.019, 3.504, 12.808], [4.088, 7.368, 9.968], [5.818, 1.536, 5.269], [7.659, 10.104, 5.155], [1.819, 3.884, 7.871], [4.148, 8.184, 5.819], [5.887, 1.155, 8.47], [1.2, 8.951, 5.879], [4.926, 4.071, 5.716], [9.696, 1.158, 8.211], [5.078, 9.391, 5.229], [8.455, 5.782, 10.327], [6.112, 4.418, 11.62], [1.77, 10.483, 5.891], [5.759, 2.565, 7.68], [4.676, 10.004, 16.893], [4.806, 2.95, 22.106], [0.805, 9.953, 20.518], [7.128, 4.651, 18.872], [7.408, 9.708, 16.748], [6.105, 9.956, 18.367], [7.472, 8.2, 21.003], [1.964, 1.14, 18.897], [4.808, 6.448, 22.105], [3.662, 1.2, 22.528], [9.844, 3.539, 17.283], [6.105, 8.198, 22.475], [1.348, 9.659, 14.03], [0.808, 6.452, 20.517], [6.056, 9.952, 20.519], [8.858, 5.509, 14.486], [0.853, 4.699, 22.472], [8.582, 2.95, 20.714], [8.584, 6.45, 20.712], [3.113, 4.735, 17.108], [7.295, 8.122, 18.819], [0.876, 6.663, 14.345], [2.224, 2.88, 16.986], [5.947, 6.356, 18.338], [7.322, 2.617, 16.395], [7.263, 1.216, 18.86], [8.912, 4.7, 22.525], [0.642, 6.649, 18.452], [6.053, 2.951, 20.519], [3.664, 8.201, 22.527], [5.982, 4.678, 15.123], [2.01, 8.326, 18.885], [0.802, 2.949, 20.515], [10.057, 2.949, 22.102], [3.661, 4.7, 22.53], [4.766, 1.25, 18.768], [6.103, 4.699, 22.475], [10.06, 9.949, 22.106], [10.252, 1.058, 17.466], [10.057, 6.449, 22.103], [0.856, 1.201, 22.474], [8.61, 7.822, 17.172], [2.221, 4.7, 21.002], [3.334, 9.951, 20.715], [3.434, 1.167, 17.362], [6.056, 6.449, 20.518], [9.916, 8.412, 18.75], [10.614, 8.561, 16.47], [1.696, 4.696, 18.787], [8.914, 1.202, 22.53], [4.808, 9.95, 22.104], [7.471, 1.2, 21.004], [5.531, 1.966, 14.061], [0.649, 9.937, 18.288], [7.048, 6.208, 14.521], [4.82, 8.186, 18.706], [3.331, 2.951, 20.717], [3.335, 6.449, 20.715], [6.168, 2.899, 18.403], [6.104, 1.202, 22.477], [2.22, 1.199, 21.0], [3.384, 8.35, 17.377], [4.638, 4.696, 18.375], [8.583, 9.95, 20.722], [2.222, 8.2, 21.001], [2.906, 8.112, 15.136], [8.914, 8.197, 22.529], [0.855, 8.201, 22.474], [7.47, 4.7, 21.001], [9.589, 6.159, 17.489], [9.307, 2.156, 15.955], [0.73, 2.846, 18.371], [10.048, 6.05, 13.397], [5.423, 0.546, 13.565], [5.272, 8.988, 14.06], [6.512, 9.894, 14.115], [9.616, 4.921, 10.686], [4.188, 10.033, 13.792], [3.938, 6.599, 14.994], [4.512, 6.673, 16.688], [5.257, 7.434, 14.157], [3.225, 5.058, 15.033], [7.055, 6.589, 16.666], [10.382, 2.914, 14.417], [2.845, 9.528, 14.123], [0.976, 8.288, 14.995], [5.916, 2.975, 15.338], [8.81, 10.951, 14.954], [2.209, 10.046, 16.942], [2.111, 6.546, 17.099], [4.564, 4.064, 12.032], [4.756, 2.747, 16.676]]}, "run_times": ["melt and quench of 2 cells with the learned potential PET-MAD, 64 runs (164 atoms): 3,076 to 6,267 s each on 4 vCPUs (AMD EPYC).", "r²SCAN relaxation, 128 runs (164 atoms): 103 to 547 s each on 16 vCPUs (AMD EPYC, Intel Xeon).", "HSE06 single point, 4 runs (164 atoms): 415 to 1,285 s each on 16 vCPUs (AMD EPYC, Intel Xeon)."]}